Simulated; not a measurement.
{"formula": "BaSrTcO4", "space_group": "I4mm", "property": "band gap", "method": {"name": "HSE06, without phonons or spin–orbit coupling", "program": "dft", "known_error": "In our one test on a magnet of a 4d or 5d metal HSE06's gap was about 2 eV wider than the measured one, and in 44 magnetic insulators of 3d metals it missed by 0.7 eV on average."}, "notes": ["Whether the gap is direct is judged in the zone of the magnetic cell, which is twice as large as the crystal's primitive cell and folds its bands.", "Excitations within a partly filled d shell can absorb light far below this gap.", "The remaining notes are on the crystal's structure and ground state.", "r²SCAN can choose the wrong magnetic order, or give one to a crystal that really has none."], "values": {"band_gap_eV": 2.85, "gap_type": "indirect", "least_direct_gap_eV": 3.27}, "structure": {"cell": {"a": 3.978, "c": 13.055}, "sites": [["Ba", "2a", 0, 0, 0], ["Sr", "2a", 0, 0, 0.2912], ["Tc", "2a", 0, 0, 0.6494], ["O", "2a", 0, 0, 0.4892], ["O", "2a", 0, 0, 0.8042], ["O", "4b", 0, 0.5, 0.153]], "relaxed_in": "r²SCAN", "starting_structure": "a calculated one from the Alexandria database"}, "ground_state": {"method": "r²SCAN", "program": "dft", "energy_above_hull_meV_per_atom": 13, "band_gap_eV": 1.55, "magnetic_order": "antiferromagnetic"}, "run_times": {"this_property": ["HSE06 single point with band energies (14 atoms, 36 k-points, bands at 6 k-points, spin-polarised): 72 s on 16 vCPUs (Intel Xeon)."]}}